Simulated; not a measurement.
{"formula": "Zr4Se5S", "space_group": "C2/m", "property": "band gap", "method": {"name": "HSE06, without phonons or spin–orbit coupling", "program": "dft", "known_error": "In our tests HSE06 closed several narrow gaps, of up to 0.3 eV, and an optical one of 0.75 eV. A zero can also be false where the real crystal has a lower symmetry."}, "notes": ["The calculation keeps the crystal's symmetry, so it could miss a gap that needs orbitals or charges to order, or atoms to pair."], "structure": {"cell": {"a": 16.512, "b": 3.777, "c": 7.512, "beta": 102.34}, "sites": [["Zr", "4i", 0.1565, 0, 0.5796], ["Zr", "4i", 0.5001, 0, 0.7293], ["Se", "2a", 0, 0, 0], ["Se", "4i", 0.3291, 0, 0.6763], ["Se", "4i", 0.3345, 0, 0.166], ["S", "2c", 0, 0, 0.5]], "relaxed_in": "r²SCAN", "starting_structure": "a calculated one from the Alexandria database"}, "values": {"band_gap_eV": 0.0}, "ground_state": {"method": "r²SCAN", "program": "dft", "energy_above_hull_meV_per_atom": 48, "band_gap_eV": 0.0, "magnetic_order": "none"}, "run_times": {"this_property": ["HSE06 single point with band energies (10 atoms, 80 k-points, bands at 9 k-points): 39 s on 16 vCPUs (AMD EPYC)."]}}